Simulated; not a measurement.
{"formula": "CsVO3", "space_group": "Pbcm", "property": "relaxed structure and ground state", "method": {"name": "LDA", "program": "dft", "in_general": "The crystal is relaxed with density functional theory in a plane-wave PAW code, using LDA, the local density approximation, with spin. DFT starts from a learned potential's guess (PET-MAD or PET-OMat) where that lies near the starting structure, and from the starting structure too where the guess goes far. A few collinear magnetic orders are tried wherever a moment survives, and the relaxation keeps the starting symmetry unless such an order lowers it. All this is at 0 K, for perfectly ordered crystals, without zero-point energy, spin–orbit coupling, a Hubbard U or long-range dispersion forces.", "caveats": ["Its PAW files were made for PBE, and in tests two programs' LDA formation energies typically differed by 0.01 eV per atom, and by 0.02 in oxides."]}, "values": {"volume_Å3_per_atom": 17.57, "density_g_per_cm3": 4.38, "formation_energy_eV_per_atom": -2.6, "band_gap_eV": 3.11, "least_direct_gap_eV": 3.11, "magnetic_order": "none"}, "structure": {"cell": {"a": 5.2, "b": 11.851, "c": 5.701}, "sites": [["Cs", "4d", 0.0792, 0.0964, 0.25], ["V", "4d", 0.4508, 0.8298, 0.25], ["O", "4c", 0.4507, 0.25, 0], ["O", "4d", 0.1383, 0.846, 0.25], ["O", "4d", 0.4125, 0.4534, 0.25]], "relaxed_in": "LDA", "starting_structure": "a measured one from the Crystallography Open Database", "before_relaxation": {"space_group": "Pbcm", "cell": {"a": 5.393, "b": 12.249, "c": 5.786}, "sites": [["Cs", "4d", 0.0817, 0.099, 0.25], ["V", "4d", 0.4511, 0.8277, 0.25], ["O", "4c", 0.4545, 0.25, 0], ["O", "4d", 0.1512, 0.8459, 0.25], ["O", "4d", 0.4099, 0.4467, 0.25]]}}, "measured": ["Measured at an unlisted temperature: a = 5.393 Å, b = 12.249 Å and c = 5.786 Å (Hawthorne and Calvo, Journal of Solid State Chemistry 22, 157, 1977; COD 1527493). The relaxed volume is 8.1% smaller. In the measured cell, the relaxed fractional coordinates put every atom within 0.09 Å of its measured place."], "notes_on_the_results": {"notes": ["Relaxed CsVO₃: space group Pbcm, 20 atoms in the primitive cell, 17.57 Å³ per atom, 4.38 g/cm³", "Neighbours: Cs has 10 O at 2.98 to 3.39 Å [2 more O at 4.00 Å]. V has 4 O (1 at 1.63, 1 at 1.64 and 2 at 1.79 Å) [VO₄ tetrahedron]. O1 has 2 V at 1.79 Å (147° apart) and 2 Cs at 3.01 Å. O2 has 1 V at 1.64 Å and 4 Cs (1 at 2.98, 2 at 3.14 and 1 at 3.17 Å). O3 has 1 V at 1.63 Å and 4 Cs (1 at 3.07, 1 at 3.14 and 2 at 3.39 Å). The shortest V–V distance is 3.42 Å, Cs–V 3.69 Å and Cs–Cs 3.75 Å.", "Formation energy: −2.600 eV per atom, from bcc Cs (space group Im-3m), bcc V (space group Im-3m) and O₂ molecules.", "Magnetism: no moments survive from a start with parallel spins.", "Band gap (LDA): 3.11 eV, direct, at the zone-boundary point k = (0.5, 0, 0). The valence bands are as high at a point near k = (0.5, 0, 0.22), to within 0.01 eV. Here k is in the reciprocal axes of the conventional cell."]}, "run_times": {"this_calculation": ["LDA single point, 2 runs (20 atoms): 14 s (120 k-points) and 17 s (24 k-points, spin-polarised) on 4 vCPUs (AMD EPYC).", "LDA relaxation, 2 runs (20 atoms, 24 k-points): 12 s (2 steps) and 20 s (8 steps) on 4 vCPUs (AMD EPYC).", "LDA single point with band energies (20 atoms, 24 k-points, bands at 57 k-points): 8 s on 16 vCPUs (AMD EPYC).", "LDA single point with band energies (20 atoms, 24 k-points, bands at 18 k-points): 13 s on 4 vCPUs (AMD EPYC).", "Together these used 7.2 vCPU-minutes."]}}